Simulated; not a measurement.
{"formula": "Ti3IrSe6", "space_group": "R-3", "property": "Bader charges", "method": {"name": "r²SCAN, with Bader's analysis of the density", "program": "our DFT code", "known_error": "In our tests on over 100 crystals, our DFT code's and VASP's mean charges of an element differed by 0.01 e in the median, and by about 0.3 e at most, in perchlorates, where our DFT code's match a calculation with all the electrons."}, "notes": ["A Bader charge is not an oxidation state: in a salt it's usually smaller, and in an alloy it also counts how the atoms share the space.", "Our own script averages the atoms' charges, and gives any maximum of the density on a bond between two like atoms of a non-metal or metalloid to those atoms.", "Electrons between the atoms, as in an electride, count as an atom's unless the density has a maximum there.", "The values leave out spin–orbit coupling."], "values": {"mean_charges_e": {"Ti": 1.6, "Ir": 0.17, "Se": -0.83}, "mean_basin_volumes_Å3": {"Ti": 9.9, "Ir": 17.4, "Se": 25.0}}, "structure": {"cell": {"a": 6.175, "c": 17.912}, "sites": [["Ti", "3a", 0, 0, 0], ["Ti", "6c", 0, 0, 0.3323], ["Ir", "3b", 0, 0, 0.5], ["Se", "18f", 0.0016, 0.3365, 0.5807]], "relaxed_in": "r²SCAN", "starting_structure": "a calculated one from the Open Quantum Materials Database"}, "ground_state": {"method": "r²SCAN", "program": "our DFT code", "energy_above_hull_meV_per_atom": 96, "magnetic_order": "none"}, "run_times": {"this_property": ["Our DFT code, r²SCAN single point with Bader charges (10 atoms, 8×8×8 k-mesh): 12 s on 16 vCPUs (Intel Xeon)."]}}